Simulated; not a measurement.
{"series": "Loss of X from WX2 as a radical, in the gas", "what_changes": "the ligand X", "about": "These values are gathered from the members' own records, and the series may have further members that aren't given here. A pair of members is compared in the methods that have both. The methods disagree on it if two put it in opposite orders, each by more than any stated margin, and it's otherwise too close to tell if one is within that margin. Signs are counted likewise. A percentage is null where the mean size is within the margin. Agreement between methods doesn't show that they're right.", "quantities": [{"quantity": "the reaction's enthalpy at 298 K, in kJ/mol", "methods_and_checks": ["Single points, in Gaussian bases, on PBE0-D3(BJ) structures, with shared vibrational and spin–orbit terms. CCSD(T) is in a triple-zeta basis, with MP2's correction to quadruple zeta. A member may never have been made. The check that follows covers only the members that are marked as within it. On 30 measured transition metals' bond enthalpies (nearly all to F, Cl or methyl, and none of them to Zr or Hf), ωB97M-V is off by a mean of 18 kJ/mol (4.8%), and passes the marks that were set beforehand."], "members": [{"member": "WF2 (X = F)", "note": "It's within the check. WF2 has a degenerate ground state, whose spin–orbit lowering (about 15 kJ/mol to first order) is treated only roughly, and may be missed in part or wholly. Every method shares that error. The methods disagree on the spin of WF2: the quintet is lower in r²SCAN-D4. Every value is for the triplet. The methods disagree on the spin of WF2: the broken-symmetry singlet (a mixture of spins, with ⟨S²⟩ = 1.00 in ωB97M-V) is lower in r²SCAN-D4. Every value is for the triplet.", "ωB97M-V": 610.6, "PBE0-D3(BJ)": 557.1, "r²SCAN-D4": 556.4, "ωB97M(2)": 609.1, "CCSD(T)": 600.0}, {"member": "WCl2 (X = Cl)", "note": "It's within the check. In ωB97M-V the triplet of WCl2 is only 7 kJ/mol higher, which is too little to be sure of its spin.", "ωB97M-V": 440.4, "PBE0-D3(BJ)": 435.4, "r²SCAN-D4": 440.4, "ωB97M(2)": 443.5, "CCSD(T)": 433.4}, {"member": "WBr2 (X = Br)", "note": "It's within the check. In ωB97M-V the triplet of WBr2 is only 19 kJ/mol higher, which is too little to be sure of its spin.", "ωB97M-V": 368.1, "PBE0-D3(BJ)": 372.9, "r²SCAN-D4": 378.2, "ωB97M(2)": 383.7, "CCSD(T)": 376.0}, {"member": "WI2 (X = I)", "note": "It's within the check.", "ωB97M-V": 293.7, "PBE0-D3(BJ)": 302.3, "r²SCAN-D4": 303.6, "ωB97M(2)": 313.6, "CCSD(T)": 306.7}], "agreement": {"margin": 4.0, "all methods": {"on_each_member's_sign": {"agree": 4, "disagree": 0}, "on_each_pair's_order": {"agree": 6, "disagree": 0}}, "PBE0-D3(BJ) against ωB97M-V": {"on_each_member's_sign": {"agree": 4, "disagree": 0}, "on_each_pair's_order": {"agree": 6, "disagree": 0}, "mean_difference": -11.3, "mean_absolute_difference_as_percent_of_the_mean_size": 4.2, "mean_absolute_difference_in_changes_between_members_as_percent_of_their_mean_size": 19.2}, "r²SCAN-D4 against ωB97M-V": {"on_each_member's_sign": {"agree": 4, "disagree": 0}, "on_each_pair's_order": {"agree": 6, "disagree": 0}, "mean_difference": -8.55, "mean_absolute_difference_as_percent_of_the_mean_size": 4.3, "mean_absolute_difference_in_changes_between_members_as_percent_of_their_mean_size": 19.8}, "ωB97M(2) against ωB97M-V": {"on_each_member's_sign": {"agree": 4, "disagree": 0}, "on_each_pair's_order": {"agree": 6, "disagree": 0}, "mean_difference": 9.28, "mean_absolute_difference_as_percent_of_the_mean_size": 2.3, "mean_absolute_difference_in_changes_between_members_as_percent_of_their_mean_size": 7.5}, "CCSD(T) against ωB97M-V": {"on_each_member's_sign": {"agree": 4, "disagree": 0}, "on_each_pair's_order": {"agree": 6, "disagree": 0}, "mean_difference": 0.825, "mean_absolute_difference_as_percent_of_the_mean_size": 2.2, "mean_absolute_difference_in_changes_between_members_as_percent_of_their_mean_size": 8.4}}}, {"quantity": "the length of the bond that breaks, in Å", "methods_and_checks": ["Relaxed in PBE0-D3(BJ), in the DFT code. On 33 measured gas-phase bond lengths, PBE0-D3(BJ) is off by a mean of 0.009 Å (0.5%), and passes the marks that were set beforehand."], "members": [{"member": "WF2 (X = F)", "PBE0-D3(BJ)": 1.815}, {"member": "WCl2 (X = Cl)", "PBE0-D3(BJ)": 2.257}, {"member": "WBr2 (X = Br)", "PBE0-D3(BJ)": 2.399}, {"member": "WI2 (X = I)", "PBE0-D3(BJ)": 2.596}]}]}